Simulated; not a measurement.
{"fragment": "AlH(N(CH3)3)", "formula": "AlC3H10N", "face": "Ir(111)", "about": "Part of a network of reactions for the thermal atomic layer deposition of Ir on itself. The slab was cut from the crystal at rev-vdW-DF2's lattice (a = 3.859 Å), and is 11.1 Å thick, with its lowest 67% of atoms held. In rev-vdW-DF2's tests of this slab with Cl, CO and an adatom, a finer k-mesh than the energies' moved an energy of adsorption by up to 0.02 eV (1.0%), a wider cell (where the site was the same) by 0.05 eV (2.3%), and more held layers by 0.06 eV (2.9%), where the percentages are of those energies' mean size.", "method": "Plane-wave PAW DFT. rev-vdW-DF2 made the structures and vibrations, from starts that learned potentials proposed, and r²SCAN+rVV10, optB88-vdW and RPBE are single points on those structures. optB88-vdW is close kin to rev-vdW-DF2, so their agreement shows little, and RPBE has no dispersion, so it binds large fragments too weakly. A star marks what is adsorbed. Each fragment is alone in its cell on a clean face, where a film that grows is crowded and rough. Energies are electronic, with no zero-point energy unless they say so. The slab is Ir96, with its lowest 64 atoms held, in a cell of 1.03 nm² by 30 Å, with a dipole correction. Its k-mesh is 2×2 shifted for structures and 3×3 shifted for energies, which are extrapolated from a Gaussian smearing of 0.2 eV. Each energy had a search for lower electronic states. rev-vdW-DF2's also tested for a magnet, and the other methods have spin only where it found one. Free molecules and solids were relaxed in rev-vdW-DF2 too, in cells and meshes of their own, and each method has one cutoff for them and the slab. Atoms count as bonded within 1.22 times the sum of their covalent radii plus 0.1 Å, and hollows of different stacking aren't told apart. Wavenumbers are with the slab held still, so by the reduced mass the stretch of a bond to one of its atoms is too low, by up to about half where that atom is much the lighter.", "search": "The learned potential PET-MAD relaxed 112 starts, which were made by docking it at random sites. It then tried 96 changes to the lowest. Another learned potential relaxed 144 more starts. DFT relaxed 6 of the proposed structures.", "known_errors": ["Against 9 binding energies of H, O and small molecules on Ru, Rh and Ir, derived from measurements, the mean absolute error was 0.33 eV (29% of the mean size) in rev-vdW-DF2, 0.49 (43%) in r²SCAN+rVV10, 0.33 (29%) in optB88-vdW and 0.29 (25%) in RPBE. In rev-vdW-DF2, all of them were too strong. RPBE's error is mostly that of NH₃ and two alkanes, which it binds too weakly or not at all. In rev-vdW-DF2, 7 differences between them of over 0.2 eV (0.61 on average) were 25% off, and 100% had the right sign. So rev-vdW-DF2 missed our pass mark (0.2 eV and 25%, with differences under 50% off and 85% right in sign). Trends between faces are barely tested. No measured case had a halogen, a precursor or a large ligand, or was on Mo or a compound.", "In all 26 whole reactions that were checked against tabulated enthalpies (of metal halides, carbonyls and RuO₄), all four methods put the way from the gaseous precursor to the film too far uphill, by a mean 1.6 to 1.9 eV a molecule (47% to 57% of the mean size). Their spread doesn't show this error, and how it's shared among the steps is unknown.", "A random 75 early fragments were searched again, about three times as hard and from another seed. In rev-vdW-DF2 that found a state over 0.1 eV lower (3% of a mean formation energy) in 6 of them, by at most 0.8 eV. The larger ones among them had had about 50 to 65 starts on PET-MAD, where later ones have 112."], "first_starts_that_became_something_else_on_PET-MAD": {"Al(N(CH3)3)* + H*": 79}, "formation_energy_eV": {"reaction": "Al(solid) + 3 CH4(g) + NH3(g) → AlH(N(CH3)3)* + 2.5 H2(g)", "rev-vdW-DF2": -0.98, "r²SCAN+rVV10": -1.16, "optB88-vdW": -1.07, "RPBE": 0.65, "range": "1.81 eV, 188% of their mean size (0.18 eV without RPBE)", "signs": "differ, but only by RPBE's"}, "in_rev-vdW-DF2": {"bonded": "Al to 3 Ir; H to 1 Ir", "bonds_to_the_slab_Å": {"Al1–Ir(s)": [2.39, 2.39, 2.44], "H15–Ir(s)": [1.64]}, "own_bonds_Å": {"Al1–N6": 1.99, "C2–N6": 1.49, "N6–C7": 1.49, "N6–C11": 1.49}, "bader_charge_e": 1.82, "bader_charges_e": {"Al1": 2.06, "C2": 0.27, "N6": -1.17, "C7": 0.26, "C11": 0.28}, "work_function_eV": {"clean": 5.75, "with_it": 3.14}, "d_band_centre_of_the_bonded_atoms_when_clean_eV": -2.13, "largest_move_of_a_slab_atom_Å": 0.17, "wavenumbers_cm-1": "39 42 52 149 158 160 234 264 266 279 285 405 406 415 421 550 575 793 971 977 1038 1084 1085 1224 1226 1227 1395 1397 1425 1431 1433 1436 1453 1455 1463 1935 2932 2933 2937 3015 3016 3017 3038 3039 3041", "poses_and_their_eV_above_it_on_the_structures_mesh": [["Al to 3 Ir; H to 1 Ir", 0.0], ["Al to 3 Ir", 0.73]], "structure_Å": "Al1 0.00 0.00 1.79; C2 -0.23 -1.47 4.21; H3 -0.37 -1.51 5.30; H4 -1.07 -1.97 3.70; H5 0.70 -1.97 3.93; N6 -0.17 -0.04 3.77; C7 -1.44 0.66 4.11; H8 -1.59 0.65 5.20; H9 -1.40 1.69 3.74; H10 -2.28 0.15 3.61; C11 0.99 0.65 4.39; H12 0.88 0.66 5.48; H13 1.03 1.69 4.01; H14 1.92 0.14 4.11; H15 1.80 -1.03 1.76; Ir(s) -1.35 -0.90 0.04; Ir(s) 1.56 -0.90 0.14; Ir(s) 0.11 1.62 0.04"}, "notes_on_the_results": {"doubts": ["It is 0.73 eV higher in rev-vdW-DF2 in the lowest pose found with no bond past the usual limit."]}, "run_times": ["a search for a fragment's poses with the learned potential PET-MAD (111 atoms): 740 s on 16 vCPUs (AMD EPYC).", "relaxations with a learned potential, and not DFT (111 atoms): 32 s on one shared H100.", "rev-vdW-DF2 relaxation of a slab, 7 runs (96 to 111 atoms): 58 to 1,412 s each on 16 vCPUs (AMD EPYC, Intel Xeon).", "rev-vdW-DF2 single point on a slab, with a search for lower electronic states, 3 runs (96 to 111 atoms): 37 to 1,096 s each on 16 vCPUs (AMD EPYC, Intel Xeon).", "r²SCAN+rVV10 single point on a slab, with a search for lower electronic states, 2 runs (96 to 111 atoms): 276 to 320 s each on 16 vCPUs (AMD EPYC).", "optB88-vdW single point on a slab, with a search for lower electronic states, 2 runs (96 to 111 atoms): 70 to 82 s each on 16 vCPUs (AMD EPYC).", "RPBE single point on a slab, with a search for lower electronic states, 2 runs (96 to 111 atoms): 52 to 97 s each on 16 vCPUs (AMD EPYC, Intel Xeon).", "rev-vdW-DF2 force constants of an adsorbate by finite differences in the DFT code, 3 runs (111 atoms): 1,650 to 2,675 s each on 16 vCPUs (AMD EPYC, Intel Xeon)."]}